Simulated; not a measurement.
{"formula": "Y4Te3Se2S2", "space_group": "C2/m", "property": "band gap", "method": {"name": "HSE06, without phonons or spin–orbit coupling, but for the values that name the coupling", "program": "dft", "known_error": "In our tests on 150 semiconductors to which it gave 1 to 4 eV, HSE06 missed the measured gap by 0.3 eV on average, and was up to about 1 eV too narrow in ionic ones."}, "notes": ["HSE06's band edges were sought on its k-mesh, at points where the ground state's bands lie at or near their edges, and where its own levels pointed to a narrower gap. So a place that symmetry doesn't fix is usually taken from those bands, and is only rough.", "The change that spin–orbit coupling makes to the gap is from HSE06 made self-consistent with it.", "In our tests on 16 gaps under 4 eV, HSE06 with the coupling was 0.2 eV narrower than measured on average, and it can be 1 eV narrower in an ionic crystal.", "Coordinates of k are in the reciprocal axes of the conventional cell."], "values": {"band_gap_eV": 2.08, "gap_type": "indirect", "valence_top_at": "near k = (0, 0.39, 0.5)", "conduction_bottom_at": "zone-boundary point k = (0, 0, 0.5)", "least_direct_gap_eV": 2.13, "least_direct_gap_at": "zone-boundary point k = (0, 0, 0.5)", "band_gap_with_spin_orbit_eV": 1.99, "least_direct_gap_with_spin_orbit_eV": 2.04}, "structure": {"cell": {"a": 6.864, "b": 13.905, "c": 6.795, "beta": 104.4}, "sites": [["Y", "8j", 0.2355, 0.3406, 0.7526], ["Te", "2a", 0, 0, 0], ["Te", "4i", 0.3761, 0, 0.6346], ["Se", "4h", 0, 0.2037, 0.5], ["S", "4g", 0, 0.2817, 0]], "relaxed_in": "r²SCAN+rVV10", "starting_structure": "a calculated one, made by putting other elements into a structure from the Materials Project or the Crystallography Open Database and relaxing it with the learned potential PET-OMat"}, "ground_state": {"method": "r²SCAN+rVV10", "program": "dft", "energy_above_hull_meV_per_atom": 13, "band_gap_eV": 1.62, "band_gap_with_spin_orbit_eV": 1.55, "magnetic_order": "none"}, "notes_on_the_results": {"notes": ["At their nearest, the two edges' k-points lie 0.18 Å⁻¹ apart."]}, "run_times": {"this_property": ["HSE06 single point with band energies, 2 runs (11 atoms): 18 s (12 k-points, bands at 2 k-points) and 67 s (36 k-points, bands at 8 k-points) on 16 vCPUs.", "HSE06+SOC single point with band energies (11 atoms, 12 k-points, bands at 2 k-points): 1.8 min on 16 vCPUs (AMD EPYC).", "Together these used 51 vCPU-minutes."]}}